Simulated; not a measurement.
{"formula": "CrNbO4", "space_group": "C2/m", "property": "surface energy and band edges", "of": {"face": "(1 1 0)", "termination": "O, with O at 0.38 Å and Cr at 0.59 Å beneath it as cut"}, "method": {"name": "r²SCAN+U (U = 1 eV on Cr) on a slab, with HSE06 for the band edges that are marked so", "program": "dft", "known_error": "Magnets with a gap are untested, and on ten faces of other crystals ionisation energies were on average 0.8 eV too low in r²SCAN and 0.4 eV off in HSE06, and up to 1.7 and 1.1 too low. No slab in those tests had a U."}, "notes": ["The slab was started in the crystal's magnetic order, and no other was tried at the face.", "The band edges are the crystal's own, and leave out the face's states in the gap.", "The moments are sizes, for each element's outermost atoms, however deep those lie. Each is within a sphere whose radius is about 0.4 of its atom's shortest bond, so a change in that bond at the face changes the value by that alone.", "The cut breaks 4.9 Cr–O (1.98 Å) and 4.9 Nb–O (2.00 Å) bonds per nm², for the two new faces together.", "With a U, the d or f electrons at a face may have several states, and no other was sought.", "The slab is bare and stoichiometric. A learned potential (PET-OMat) chose its cut and starting positions, from which r²SCAN+U relaxed it, with its middle held. A reconstruction may have been missed.", "The remaining notes are on the crystal's structure and ground state.", "In our tests on oxides, the gap in r²SCAN with a U missed measured ones by 0.5 eV on average, and was about as often too wide as too narrow.", "r²SCAN+U can choose the wrong magnetic order, or give one to a crystal that really has none."], "values": {"surface_energy_J_per_m2": 1.03, "ionisation_energy_eV": 6.31, "electron_affinity_eV": 3.82, "ionisation_energy_hse06_eV": 7.2, "electron_affinity_hse06_eV": 3.54, "gap_at_face_eV": 2.26, "empty_surface_states_below_conduction_bottom_eV": 0.22, "tensile_surface_stress_averaged_over_directions_N_per_m": 1.4, "outer_atoms_move_out_from_slab_middle_A": {"O": -0.07}, "moment_within_spheres_of_topmost_atoms_μB": {"Cr": 2.38}, "their_moment_within_spheres_in_the_crystal_μB": {"Cr": 2.38}}, "structure": {"cell": {"a": 12.337, "b": 3.871, "c": 6.605, "beta": 107.78}, "sites": [["Cr", "4i", 0.204, 0, 0.32], ["Nb", "4i", 0.1044, 0, 0.7305], ["O", "4i", 0.0545, 0, 0.3624], ["O", "4i", 0.1423, 0, 0.0143], ["O", "4i", 0.2606, 0, 0.643], ["O", "4i", 0.3631, 0, 0.3008]], "relaxed_in": "r²SCAN+U (U = 1 eV on Cr)", "starting_structure": "a calculated one from the Open Quantum Materials Database", "slab": {"atoms": 120, "thickness_A": 18.4, "surface_cell": {"a": 6.47, "b": 12.9, "gamma": 78.3}}}, "ground_state": {"method": "r²SCAN+U", "program": "dft", "energy_above_hull_meV_per_atom": 0, "magnetic_order": "antiferromagnetic"}, "run_times": {"this_property": ["The learned potential PET-OMat, first guess at the structure, which DFT may not use (24 atoms): 11 s on 4 vCPUs (AMD EPYC).", "The learned potential PET-OMat, screening and relaxations of candidate slabs, 5 runs: from 8 s (at most 96 atoms) to 9.4 min (at most 96 atoms, 12 faces) on 16 vCPUs (AMD EPYC), summing to 16 min.", "r²SCAN+U relaxation in a fixed cell, 6 runs (spin-polarised, cell with vacuum): from 11 s (24 atoms, 15 k-points, 4 steps) to 6.3 min (216 atoms, 4 k-points, 7 steps) on 16 vCPUs (AMD EPYC), summing to 14 min.", "r²SCAN+U single point, 11 runs (spin-polarised): from 14 s (24 atoms, 56 k-points) to 3.3 min (216 atoms, 4 k-points, cell with vacuum) on 16 vCPUs (AMD EPYC), summing to 11 min.", "r²SCAN+U single point (24 atoms, 8 k-points, spin-polarised, cell with vacuum): 30 s on 4 vCPUs (Intel Xeon).", "r²SCAN+U single point with band energies, 4 runs (spin-polarised): from 9 s (24 atoms, 36 k-points, bands at 1 k-point) to 9.6 min (216 atoms, 4 k-points, bands at 14 k-points, cell with vacuum) on 16 vCPUs (AMD EPYC), summing to 15 min.", "HSE06 single point with band energies (24 atoms, 36 k-points, bands at 4 k-points, spin-polarised): 56 s on 16 vCPUs (AMD EPYC).", "HSE06 single point, 3 runs (spin-polarised, cell with vacuum): from 52 s (24 atoms, 8 k-points) to 4.3 min (144 atoms, 1 k-point) on 16 vCPUs (AMD EPYC), summing to 7.2 min.", "Together these used 17 vCPU-hours.", "These runs were for 3 cuts of its faces together."]}}